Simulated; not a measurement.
{"formula": "KNiIrBr6", "space_group": "P312", "property": "refractive index and optical absorption", "method": {"name": "r²SCAN+U+rVV10 by independent particles, moved to HSE06's gap, without excitons, local fields, phonons or spin–orbit coupling", "program": "dft", "known_error": "We have no test on magnets, and in our tests on 54 other crystals with direct gaps over 1.2 eV, it missed the refractive index measured below the gap by 3% on average."}, "notes": ["In a magnet one shift for all transitions is crude, and those within an ion's own shell, which colour many such crystals, are missing. If p, d or f levels of Ir form a band edge, spin–orbit coupling mixes them, which can brighten a weak or forbidden transition, though not one that parity forbids.", "Spin–orbit coupling, which is left out, narrows the band gap by an estimated 0.17 eV, and may move the onsets by as much.", "The onsets share the error of HSE06's gap. In our tests on 44 magnetic insulators of 3d metals, HSE06 missed the measured gap, mostly an edge of absorption, by 0.7 eV on average, and was usually too wide.", "The remaining notes are on the crystal's structure and ground state.", "In our tests on five chlorides and bromides, the gap in r²SCAN with a U was up to 1.5 eV too narrow.", "With spin–orbit coupling a gap in r²SCAN+U+rVV10 is usually too narrow, so it needn't be nearer the real one than the gap without.", "r²SCAN+U+rVV10 can choose the wrong magnetic order, or give one to a crystal that really has none."], "caution": "The crystal's structure or ground state is in some doubt; see the notes after the results.", "values": {"refractive_index_at_long_wavelengths": 1.99, "electronic_permittivity": 3.97, "refractive_index_at_589_nm": 2.07, "refractive_index_at_589_nm_by_polarisation": {"across c": 2.1, "along c": 1.99}, "birefringence_at_long_wavelengths": 0.086, "birefringence_at_589_nm": 0.113, "abbe_number": 16, "onset_of_direct_absorption_at_1_per_μm_eV": 3.25, "onset_above_band_gap_eV": 0.12, "onset_of_direct_absorption_at_10_per_μm_eV": 3.57, "direct_absorption_at_589_nm_per_μm": 0, "efficiency_of_an_ideal_solar_cell_0.5_μm_thick_by_direct_absorption_percent": 2.4}, "structure": {"cell": {"a": 6.502, "c": 7.226}, "sites": [["K", "1a", 0, 0, 0], ["Ni", "1d", "1/3", "2/3", 0.5], ["Ir", "1f", "2/3", "1/3", 0.5], ["Br", "6l", 0.3652, 0.0069, 0.3032]], "relaxed_in": "r²SCAN+U+rVV10 (U = 2.4 eV on Ni)", "starting_structure": "a calculated one from the Alexandria database"}, "ground_state": {"method": "r²SCAN+U+rVV10", "program": "dft", "energy_above_hull_meV_per_atom": 39, "magnetic_order": "ferromagnetic", "kind_of_order_is_decided_in_this_method": false}, "notes_on_the_results": {"notes": ["Every transition is moved up by 1.13 eV, which makes the least direct gap 3.25 eV, as in HSE06. The band gap in HSE06 is 3.13 eV, and without phonons nothing is absorbed between the two.", "The transition across r²SCAN+U+rVV10's least direct gap, at M, is weak: its Kane energy 2|p|²/m is 0.07 eV, as a mean over polarisations (0.08 across c and 0.05 along c). The first transition at that point whose mean Kane energy is 1 eV or more lies 2.13 eV higher.", "The polarisations' onsets lie close together: their spread, from where one reaches 1 per μm to where all do, is 0.01 eV.", "Up to 10 eV, the mean ε₂, smoothed by 0.1 eV, has peaks of 1.9 at 3.7 eV, 5.0 at 5.5 eV, 4.1 at 6.5 eV and 2.8 at 7.6 eV.", "Sunlight (AM1.5G) offers 1.2 mA/cm² above the band gap of 3.13 eV, of which a film 500 nm thick on a mirror, with no reflection at its front, absorbs 0.9 by direct transitions. With only the radiative loss of a perfect absorber with that gap, a film's efficiency would be 2.4%.", "The remaining notes are on the crystal's structure and ground state.", "The magnetic order is undecided, since the lowest states are too close to rank with confidence.", "The gap depends on the order: in r²SCAN+U+rVV10 and on the same k-points, another state, with opposed spins and no net moment, has a gap that is 0.06 eV wider."]}, "run_times": {"this_property": ["HSE06 single point with band energies (9 atoms, 48 k-points, bands at 3 k-points, spin-polarised): 85 s on 16 vCPUs (Intel Xeon).", "r²SCAN+U+rVV10 single point with independent-particle optics (9 atoms, 192 k-points, 101 bands, k·p interpolation between the k-points, spin-polarised): 48 s on 16 vCPUs (Intel Xeon).", "r²SCAN+U+rVV10 single point with independent-particle optics (9 atoms, 192 k-points, 1 k-point for the optics, 28 empty bands, spin-polarised): 46 s on 16 vCPUs (Intel Xeon).", "Together these used 48 vCPU-minutes."]}}